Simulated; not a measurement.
{"fragment": "Rh(acac)2", "formula": "RhC10H14O4", "abbreviations": {"acac": "acetylacetonate, C5H7O2"}, "face": "RhAl(110)", "about": "Part of a network of reactions for the thermal atomic layer deposition of RhAl on itself. The slab was cut from the crystal at rev-vdW-DF2's lattice (a = 2.990 Å), and is 6.4 Å thick, with its lowest 50% of atoms held and Al and Rh outermost. In rev-vdW-DF2 it had the lowest surface energy of 8 endings of 5 low-index faces that aren't polar, each in its smallest cell, at chemical potentials midway between those of the film's equilibria with its two neighbouring solids. In rev-vdW-DF2's tests of this slab with Cl, CO and an adatom, a finer k-mesh than the energies' moved an energy of adsorption by up to 0.04 eV (2.3%), a wider cell (where the site was the same) by 0.009 eV (0.5%), and more held layers by 0.06 eV (3.7%), where the percentages are of those energies' mean size.", "method": "Plane-wave PAW DFT. rev-vdW-DF2 made the structures and vibrations, from starts that learned potentials proposed, and r²SCAN+rVV10, optB88-vdW and RPBE are single points on those structures. optB88-vdW is close kin to rev-vdW-DF2, so their agreement shows little, and RPBE has no dispersion, so it binds large fragments too weakly. A star marks what is adsorbed. Each fragment is alone in its cell on a clean face, where a film that grows is crowded and rough. Energies are electronic, with no zero-point energy unless they say so. The slab is Al56Rh56, with its lowest 56 atoms held, in a cell of 1.77 nm² by 25 Å, with a dipole correction. Its k-mesh is 2×2 shifted for structures and 2×2 shifted for energies, which are extrapolated from a Gaussian smearing of 0.2 eV. Each energy had a search for lower electronic states. rev-vdW-DF2's also tested for a magnet, and the other methods have spin only where it found one. Free molecules and solids were relaxed in rev-vdW-DF2 too, in cells and meshes of their own, and each method has one cutoff for them and the slab. Atoms count as bonded within 1.22 times the sum of their covalent radii plus 0.1 Å, and hollows of different stacking aren't told apart. Wavenumbers are with the slab held still, so by the reduced mass the stretch of a bond to one of its atoms is too low, by up to about half where that atom is much the lighter.", "search": "The learned potential PET-MAD relaxed 112 starts, which were made by docking it at random sites. It then tried 96 changes to the lowest. Another learned potential relaxed 144 more starts. DFT relaxed 6 of the proposed structures. Its state came from none of those searches' starts, but from a second search or a saddle's descent.", "known_errors": ["Against 9 binding energies of H, O and small molecules on Ru, Rh and Ir, derived from measurements, the mean absolute error was 0.33 eV (29% of the mean size) in rev-vdW-DF2, 0.49 (43%) in r²SCAN+rVV10, 0.33 (29%) in optB88-vdW and 0.29 (25%) in RPBE. In rev-vdW-DF2, all of them were too strong. RPBE's error is mostly that of NH₃ and two alkanes, which it binds too weakly or not at all. In rev-vdW-DF2, 7 differences between them of over 0.2 eV (0.61 on average) were 25% off, and 100% had the right sign. So rev-vdW-DF2 missed our pass mark (0.2 eV and 25%, with differences under 50% off and 85% right in sign). Trends between faces are barely tested. No measured case had a halogen, a precursor or a large ligand, or was on Mo or a compound.", "In all 26 whole reactions that were checked against tabulated enthalpies (of metal halides, carbonyls and RuO₄), all four methods put the way from the gaseous precursor to the film too far uphill, by a mean 1.6 to 1.9 eV a molecule (47% to 57% of the mean size). Their spread doesn't show this error, and how it's shared among the steps is unknown.", "A random 75 early fragments were searched again, about three times as hard and from another seed. In rev-vdW-DF2 that found a state over 0.1 eV lower (3% of a mean formation energy) in 6 of them, by at most 0.8 eV. The larger ones among them had had about 50 to 65 starts on PET-MAD, where later ones have 112."], "first_starts_that_became_something_else_on_PET-MAD": {"Rh(acac)* + acac*": 1}, "formation_energy_eV": {"reaction": "Rh(solid) + 10 CH4(g) + 4 H2O(g) → Rh(acac)2* + 17 H2(g)", "rev-vdW-DF2": 8.83, "r²SCAN+rVV10": 9.9, "optB88-vdW": 8.27, "RPBE": 13.26, "range": "4.99 eV, 50% of their mean size (1.63 eV without RPBE)", "signs": "agree"}, "in_rev-vdW-DF2": {"bonded": "Rh to 2 Al and 2 Rh; O to 1 Al and 1 Rh (×2); O to 1 Al (×2)", "bonds_to_the_slab_Å": {"Rh1–Rh(s)": [2.56, 2.56], "Rh1–Al(s)": [2.77, 2.77], "O7–Al(s)": [1.9], "O7–Rh(s)": [2.29], "O15–Al(s)": [1.83], "O21–Al(s)": [1.9], "O21–Rh(s)": [2.29], "O29–Al(s)": [1.83]}, "own_bonds_Å": {"Rh1–C6": 2.14, "C2–C6": 1.51, "C6–O7": 1.37, "Rh1–C8": 2.32, "C6–C8": 1.45, "C8–C10": 1.41, "C10–C11": 1.5, "C10–O15": 1.3, "Rh1–C20": 2.14, "C16–C20": 1.51, "C20–O21": 1.37, "Rh1–C22": 2.32, "C20–C22": 1.45, "C22–C24": 1.41, "C24–C25": 1.5, "C24–O29": 1.3}, "bader_charge_e": -2.6, "bader_charges_e": {"Rh1": -0.15, "C2": 0.03, "C6": 0.52, "O7": -1.24, "C8": -0.09, "C10": 0.73, "C11": 0.02, "O15": -1.33, "C16": 0.03, "C20": 0.51, "O21": -1.24, "C22": -0.09, "C24": 0.73, "C25": 0.02, "O29": -1.33}, "work_function_eV": {"clean": 5.02, "with_it": 3.99}, "d_band_centre_of_the_bonded_atoms_when_clean_eV": -1.62, "largest_move_of_a_slab_atom_Å": 0.25, "poses_and_their_eV_above_it_on_the_structures_mesh": [["Rh to 2 Al and 2 Rh; O to 1 Al and 1 Rh (×2); O to 1 Al (×2)", 0.0], ["Rh to 2 Al and 2 Rh; C to 1 Rh (×3); O to 1 Al; C to 1 Al; O to 1 Al and 1 Rh", 0.36], ["Rh to 2 Al and 1 Rh; C to 1 Rh (×3); O to 1 Al (×2)", 0.61], ["Rh to 2 Al and 1 Rh; C to 1 Rh (×2); O to 1 Al (×2); C to 1 Al and 1 Rh", 0.61], ["Rh to 2 Al and 1 Rh; C to 1 Rh (×3); O to 1 Al", 0.73]], "structure_Å": "Rh1 0.00 0.00 1.76; C2 2.48 -0.81 3.45; H3 3.47 -0.53 3.84; H4 2.62 -1.70 2.80; H5 1.83 -1.08 4.29; C6 1.92 0.34 2.65; O7 2.70 0.70 1.59; C8 1.09 1.33 3.32; H9 0.72 1.01 4.30; C10 0.91 2.69 3.03; C11 0.04 3.54 3.91; H12 0.60 4.44 4.22; H13 -0.82 3.89 3.31; H14 -0.32 3.01 4.80; O15 1.44 3.32 2.03; C16 -2.48 0.81 3.44; H17 -2.63 1.70 2.79; H18 -1.83 1.08 4.28; H19 -3.47 0.53 3.83; C20 -1.92 -0.34 2.65; O21 -2.70 -0.71 1.59; C22 -1.09 -1.32 3.32; H23 -0.72 -1.01 4.30; C24 -0.90 -2.69 3.03; C25 -0.04 -3.54 3.92; H26 0.82 -3.89 3.32; H27 -0.60 -4.43 4.23; H28 0.32 -3.00 4.81; O29 -1.44 -3.32 2.03; Al(s) 1.19 -1.77 0.00; Al(s) -1.19 1.77 0.00; Rh(s) 1.30 1.01 -0.20; Rh(s) -1.30 -1.01 -0.20; Al(s) 3.71 -0.07 0.18; Al(s) 1.21 3.55 0.23; Al(s) -3.71 0.07 0.18; Al(s) -1.21 -3.55 0.23"}, "run_times": ["a search for a fragment's poses with the learned potential PET-MAD (141 atoms): 1,115 s on 16 vCPUs (AMD EPYC).", "relaxations with a learned potential, and not DFT (141 atoms): 35 s on one shared H100.", "rev-vdW-DF2 relaxation of a slab, 7 runs (112 to 141 atoms): 67 to 1,076 s each on 16 vCPUs (AMD EPYC, AMD EPYC 9755).", "rev-vdW-DF2 single point on a slab, with a search for lower electronic states, 3 runs (112 to 141 atoms): 44 to 617 s each on 16 vCPUs (AMD EPYC, AMD EPYC 9755).", "r²SCAN+rVV10 single point on a slab, with a search for lower electronic states, 2 runs (112 to 141 atoms): 207 to 367 s each on 16 vCPUs (AMD EPYC, AMD EPYC 9755).", "optB88-vdW single point on a slab, with a search for lower electronic states, 2 runs (112 to 141 atoms): 58 to 152 s each on 16 vCPUs (AMD EPYC, AMD EPYC 9755).", "RPBE single point on a slab, with a search for lower electronic states, 2 runs (112 to 141 atoms): 45 to 83 s each on 16 vCPUs (AMD EPYC, AMD EPYC 9755).", "rev-vdW-DF2 force constants of an adsorbate by finite differences in the DFT code, 5 runs (141 atoms): 1,860 to 2,801 s each on 16 vCPUs (AMD EPYC 9755)."]}